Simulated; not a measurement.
{"formula": "CaLaO2I", "space_group": "P2_1/m", "property": "spin–orbit splittings at the band edges", "method": {"name": "r²SCAN with spin–orbit coupling", "program": "dft", "known_error": "In our tests on 11 semiconductors with no atom heavier than tellurium, r²SCAN's split-off energies were typically 5% under the measured ones (in Carrier and Wei, arXiv:cond-mat/0403409), while its gaps are usually too narrow, and its spin splittings have had only one test against measurement (Sakano et al., arXiv:1205.3005)."}, "notes": ["The bands, and so the gap, were made self-consistent with spin–orbit coupling, with no atom moved.", "The crystal has an inversion, which with time reversal keeps every level twofold, so no band's spins are split.", "Coordinates of k are in the reciprocal axes of the conventional cell.", "The remaining notes are on the crystal's structure and ground state.", "The gap in r²SCAN+rVV10 is typically 20 to 30% too narrow, by our tests."], "structure": {"cell": {"a": 7.103, "b": 4.276, "c": 8.133, "beta": 103.99}, "sites": [["Ca", "2e", 0.1288, 0.25, 0.4067], ["La", "2e", 0.1562, 0.25, 0.9005], ["O", "2e", 0.9826, 0.25, 0.1143], ["O", "2e", 0.992, 0.25, 0.6306], ["I", "2e", 0.5352, 0.25, 0.2704]], "relaxed_in": "r²SCAN+rVV10", "starting_structure": "a calculated one from the Alexandria database"}, "values": {"r²SCAN_gap_without_the_coupling_eV": 4.37, "r²SCAN_gap_with_the_coupling_eV": 4.3, "valence_top_at": "Γ", "conduction_bottom_at": "near k = (0, 0.48, 0.5)", "valence_spin_splitting_meV": 0, "valence_spin_splitting_coefficient_α_eV_Å": 0, "conduction_spin_splitting_meV": 0, "conduction_spin_splitting_coefficient_α_eV_Å": 0}, "ground_state": {"method": "r²SCAN+rVV10", "program": "dft", "energy_above_hull_meV_per_atom": 68, "magnetic_order": "none"}, "notes_on_the_results": {"notes": ["Without the coupling, neither edge is a threefold level that lies clear of the other bands, so no split-off energy is given."]}, "run_times": {"this_property": ["r²SCAN single point, 2 runs (10 atoms): 18 s (36 k-points) and 21 s (168 k-points) on 4 vCPUs (Intel Xeon).", "r²SCAN single point with band energies (10 atoms, 36 k-points, bands at 102 k-points): 11 s on 16 vCPUs (Intel Xeon).", "r²SCAN single point with band energies, 2 runs (10 atoms, 36 k-points): 17 s (bands at 85 k-points) and 19 s (bands at 63 k-points) on 4 vCPUs (Intel Xeon).", "r²SCAN+SOC single point with band energies (10 atoms, 36 k-points, with a search for the band edges over many further k-points): 24 s on 16 vCPUs (Intel Xeon).", "Together these used 14 vCPU-minutes."]}}